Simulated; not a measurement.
{"formula": "MnNiPt6", "space_group": "P4/mmm", "property": "plasma frequency and Fermi velocity", "method": {"name": "r²SCAN", "program": "The DFT code and BoltzTraP2 26.3.1", "known_error": "In our tests on 28 metals, its plasma frequencies missed the measured ones by 13% in the median and were mostly too high, most of all in the magnets Fe and FeSn, at 1.7 and 2.6 times the measured."}, "notes": ["BoltzTraP2 interpolated the bands from 2673 irreducible k-points. The sums over the Fermi surface are at 300 K, without spin–orbit coupling, averaged over magnetic domains. The plasma frequency is Drude's, unscreened. All electrons are taken to have one mean free path λ, which isn't calculated. Correlations that make electrons heavier are left out.", "These are the figures of the magnetic order that is given, and can change much with that order.", "The remaining notes are on the crystal's structure and ground state.", "r²SCAN can give a metal moments that are too large, or that the real one lacks, and can choose the wrong order."], "caution": "The crystal's structure or ground state is in some doubt; see the notes after the results.", "values": {"plasma_frequency_eV": 4.49, "rms_fermi_velocity_1e5_m_per_s": 3.55, "resistivity_times_mean_free_path_1e-16_ohm_m2": 9.59, "lowest_plasma_frequency_eV": 4.23, "highest_plasma_frequency_eV": 4.61, "resistivity_times_mean_free_path_along_best_axis_1e-16_ohm_m2": 9.19, "resistivity_times_mean_free_path_along_worst_axis_1e-16_ohm_m2": 10.5}, "structure": {"cell": {"a": 3.88, "c": 7.778}, "sites": [["Mn", "1a", 0, 0, 0], ["Ni", "1b", 0, 0, 0.5], ["Pt", "1c", 0.5, 0.5, 0], ["Pt", "1d", 0.5, 0.5, 0.5], ["Pt", "4i", 0, 0.5, 0.2537]], "relaxed_in": "r²SCAN", "starting_structure": "a calculated one from the Alexandria database"}, "ground_state": {"method": "r²SCAN", "program": "dft", "energy_above_hull_meV_per_atom": 15, "magnetic_order": "antiferromagnetic"}, "notes_on_the_results": {"notes": ["The plasma frequency is 4.61 eV in the ab plane and 4.23 along c, with a root mean square of 4.49. On their own k-mesh, these sums have 0.90 states per eV and atom at the Fermi level.", "The resistivity times λ is 9.19 × 10⁻¹⁶ Ω m² in the ab plane and 10.5 along c, with a harmonic mean of 9.59.", "The remaining notes are on the crystal's structure and ground state.", "In its magnetic order, a distortion strains the crystal by up to 0.5% and shifts atoms by up to 0.02 Å, which is averaged out in the structure that is given."]}, "run_times": {"this_property": ["r²SCAN single point with band energies, 19 runs (16 atoms, 400 k-points, spin-polarised): from 46 s (bands at 63 k-points) to 3.1 min (bands at 200 k-points) on 16 vCPUs, summing to 23 min.", "BoltzTraP2, band interpolation and Boltzmann transport, 5 runs (16 atoms, 24 bands): from 6 s (63 irreducible k-points) to 54 s (2,673 irreducible k-points) on 4 vCPUs, summing to 90 s.", "Together these used 6.3 vCPU-hours."]}}